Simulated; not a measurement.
{"formula": "La2MgPd3P4", "space_group": "P-4m2", "property": "optical response and colour of a metal", "method": {"name": "r²SCAN", "program": "dft", "known_error": "In our tests on 21 metals, its reflectance near 633 nm missed the measured one by 4 percentage points in the median, but by 19 to 28 in copper, TiN and AuAl₂, and in an earlier test by 38 in VN."}, "notes": ["The spectrum is that of independent particles, without local fields or spin–orbit coupling. The free electrons' damping isn't calculated, but taken as 0.1 eV. The transitions between bands are smeared by 0.1 eV, and their lifetimes, which would smooth peaks and dips, are left out.", "A reflectance is a flat surface's at normal incidence, and the colour is that of its mirror reflection in daylight. They and ε are means over polarisations. The film is free-standing and has that mean ε, and the sunlight is AM1.5G. The sphere is far smaller than the wavelength, and a value for a range is a mean over photon energy. The dip is the lowest clear local minimum from 390 to 750 nm, and its place is only rough.", "r²SCAN misplaces the f levels of La, so the transitions from or to them are unreliable.", "The lowest plasmon is taken as the first energy at which ε₁ rises through zero with an ε₂ under 2, or under 5 if that zero is sharp. The strongest peak of energy loss can lie far higher. Over 8 eV ε₁ often grazes zero, so the plasmon can be many eV wide, and another zero could have counted. Its energy hasn't been tested against measurement."], "values": {"unscreened_plasma_energy_of_free_electrons_eV": 2.81, "least_unscreened_plasma_energy_over_polarisations_eV": 2.16, "polarisation_of_plasmon_and_onset": "across c", "lowest_plasmon_eV": 16.01, "interband_onset_eV": null, "reflectance_percent": {"450 nm": 42, "550 nm": 43, "633 nm": 41, "650 nm": 40}, "permittivity_at_633_nm": {"ε1": 7.6, "ε2": 13}, "dip_in_reflectance": {"wavelength_nm": 670, "reflectance_percent": 40}, "interband_ε2": {"0.5 eV": 42, "0.75 eV": 26, "1 eV": 23, "1.25 eV": 14, "1.5 eV": 12, "2 eV": 13, "3 eV": 13, "5 eV": 8.2}, "colour_CIELAB": {"L*": 71, "a*": -1, "b*": -1, "C*": 2}, "sunlight_absorbed_by_an_opaque_piece_percent": 52, "daylight_through_a_10_nm_film_percent": 31, "width_of_hyperbolic_range_eV": 0.0, "absorption_of_a_small_sphere_in_water_um2_per_um3": {"400 to 700 nm": 14, "700 to 1350 nm": 7.9}, "mean_interband_ε2_from_800_to_2500_nm": 21}, "structure": {"cell": {"a": 4.328, "c": 9.955}, "sites": [["La", "2g", 0, 0.5, 0.2667], ["Mg", "1a", 0, 0, 0], ["Pd", "1b", 0.5, 0.5, 0], ["Pd", "2g", 0, 0.5, 0.6079], ["P", "1c", 0.5, 0.5, 0.5], ["P", "1d", 0, 0, 0.5], ["P", "2g", 0, 0.5, 0.8563]], "relaxed_in": "r²SCAN", "starting_structure": "a calculated one from the Alexandria database"}, "ground_state": {"method": "r²SCAN", "program": "dft", "energy_above_hull_meV_per_atom": 79, "magnetic_order": "none"}, "notes_on_the_results": {"notes": ["The free electrons' plasma energy is 2.81 eV (3.1 across c and 2.2 along c). The plasmon is given for light polarised across c, where the crystal conducts best. That polarisation's ε₁ first rises through zero at 1.43 eV, but with an ε₂ of 12 that is too damped to count as a plasmon. The lowest zero that is sharp, or has little loss, is the plasmon at 16.01 eV.", "For light polarised across c, the ε₂ of the transitions between bands is already over 1 at 0.3 eV, the lowest energy that is looked at, so no onset is given. A clear window, in which it stays under 1 just above the plasmon, is looked for only where the plasmon lies under 5 eV.", "At 633 nm, depending on the polarisation, it reflects 39% across c and 44% along c, a contrast of 4 points by the unrounded values.", "The absorption of a small sphere of it in water has no strong, clear peak between 0.5 and 5 eV, but rises to 53 μm² per μm³ by 5 eV. The sphere's plasmon needs ε₁ near −3.5 and a small ε₂.", "From 0.62 eV to 1.43 eV, ε₁ is negative for one polarisation and positive for another, and that is the widest of several such stretches. But to count as hyperbolic it has to be larger in size than ε₂ in both, and no such range is 0.05 eV wide. Within that stretch it comes nearest at 1.16 eV, where ε is −7.5 + 17i across c and 6.8 + 16i along c."]}, "run_times": {"this_property": ["r²SCAN single point with independent-particle optics (10 atoms, 294 k-points, 147-point k-mesh for the optics, 148 bands, k·p interpolation between the k-points): 78 s on 4 vCPUs (AMD EPYC)."]}}